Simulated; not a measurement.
{"formula": "LaFe4As12", "space_group": "Im-3", "property": "orbital make-up of the electronic states", "method": {"name": "r²SCAN, with Löwdin's projections of the states", "program": "our DFT code", "known_error": "In our tests on 61 crystals, our DFT code and VASP agreed within 0.05 eV on a centre and 1 point on a share nine times in ten, but another choice of orbitals often changes a share by 10 to 60% of itself, and typically moves a centre by 0.1 eV, or by 0.3 for an early metal's d and 0.7 for a metal's p."}, "notes": ["Our DFT code projects the states on free atoms' orbitals, made orthogonal by Löwdin's method, and our own script averages over energy, so counts and shares are approximate.", "A shell's centre is the mean energy of the middle 80% of its filled states, over all its element's atoms, and its marks are the means around their 10% and 90% points. Its count includes its share of the bonds, so a formally empty shell has one too.", "Energies are from the Fermi level, and states are counted down to −12 eV, or −17 for La 5d, As 4s and As 4p. A shell may have gaps between its marks, so its centre is a mean and needn't be a level. Weight in a distant band can pull a mark far out, and the centre too.", "Densities of states are of both spins, and are converged to about 5%, except beside narrow peaks and in dips. Those at the Fermi level are averaged over about 0.1 eV, so beside a steep edge they take in its tail.", "The rest of the states lies in shells that aren't named, such as most elements' outer s, or in no orbital, as between the atoms. Most metals' empty p shells aren't projected on, so their neighbours' counts and shares take in part of that weight.", "The d shell of La is wide enough to take in part of the neighbours' states, so its weight in the filled states and at the Fermi level can be too high.", "The f shell of La is empty in the free atom, so its count is mixed in from other states, and its weight in the filled states and at the Fermi level depends much on the projection."], "caution": "The crystal's structure or ground state is in some doubt; see the notes after the results.", "structure": {"cell": {"a": 8.307}, "sites": [["La", "2a", 0, 0, 0], ["Fe", "8c", 0.25, 0.25, 0.25], ["As", "24g", 0, 0.1554, 0.3444]], "relaxed_in": "r²SCAN", "starting_structure": "a calculated one from the Materials Project"}, "values": {"filled_shells": {"La 5d": {"electrons_per_atom": 2.2, "centre_eV": null, "lower_mark_eV": null, "upper_mark_eV": -0.8}, "La 4f": {"electrons_per_atom": 0.3, "centre_eV": -1.57, "lower_mark_eV": -5.7, "upper_mark_eV": -0.2}, "Fe 3d": {"electrons_per_atom": 7.0, "centre_eV": -1.32, "lower_mark_eV": -3.6, "upper_mark_eV": -0.3}, "As 4s": {"electrons_per_atom": 1.6, "centre_eV": -10.76, "lower_mark_eV": -13.3, "upper_mark_eV": -6.1}, "As 4p": {"electrons_per_atom": 3.3, "centre_eV": -3.32, "lower_mark_eV": -7.7, "upper_mark_eV": -0.9}}, "states_at_the_fermi_level_per_eV_per_atom": 0.41, "mean_states_per_eV_per_atom_in_ranges_from_the_fermi_level": {"−1.5 to 0 eV": 1.07, "−0.3 to 0 eV": 0.72, "0 to 0.3 eV": 0.17, "0 to 1.5 eV": 0.19}, "shares_at_the_fermi_level_percent": {"Fe 3d": 70, "As 4p": 23, "La 4f": 1, "As 4s": 1, "La 5d": 1, "the rest": 3}, "states_at_the_fermi_level_per_eV_per_atom_of_its_element": {"La 5d": 0.081, "La 4f": 0.1, "Fe 3d": 1.23, "As 4s": 0.008, "As 4p": 0.13}}, "ground_state": {"method": "r²SCAN", "program": "our DFT code", "energy_above_hull_meV_per_atom": 0, "magnetic_order": "ferromagnetic"}, "notes_on_the_results": {"notes": ["Part of La 5d lies far down, among the s bands, which pull its lower mark down to −11.2 eV, and can pull its centre too, which comes out at −4.10 eV, so neither is given as a value.", "Within 1.5 eV of the Fermi level the density of states, per eV and atom and averaged over about 0.1 eV, is highest (1.64) at −0.50 eV. It stays above half of that from −1.48 to −0.28 eV. Unaveraged, it is under 0.002, as in a gap or a very light band, from about +0.64 to +1.09 eV.", "The remaining notes are on the crystal's structure and ground state.", "DFT often gives a metal weak moments that the real one lacks, so this one's may not be real.", "The ground state's Fermi level lies about 0.6 eV below a gap of about 0.5 eV, with 1 hole between them for every 17 atoms."]}, "run_times": {"this_property": ["Our DFT code, r²SCAN single point with density of states (17 atoms, 6×6×6 k-mesh, 11×11×11 k-mesh for the density of states, spin-polarised): 42 s on 16 vCPUs (AMD EPYC)."]}}